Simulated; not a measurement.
{"formula": "TiV5Ru6", "space_group": "Immm", "property": "Mössbauer parameters", "of": {"nucleus": "99Ru"}, "method": {"name": "r²SCAN", "program": "dft", "known_error": "In our tests its isomer shifts missed 11 measured ones by 0.06 mm/s on average, of a range of 1.9."}, "notes": ["The parameters are for atoms at rest. Velocities are for the γ ray of 89.4 keV. The coupling is eQVzz, for the excited level's tabulated quadrupole moment Q of +231 mb (Stone, IAEA, INDC(NDS)-0833, 2021). A site's number counts its element's sites in the structure's order.", "The hyperfine field rests on the calculated magnetic order, leaves out its orbital and dipolar parts, which can be as large, and isn't given as a value. In our tests on two oxides, with parallel spins, it was 0.9 and 2.9 times the measured one.", "The isomer shift is against Ru metal, from the density at the nucleus by a straight line that is fitted to the measured shifts of 11 sites. Four of those are complex ions, which we calculated in salts of our own choice. We haven't compared this nucleus's calculated couplings with measured ones.", "The gradients are those of the magnetic state, whose order, uneven filling of the orbitals or slight distortion can give a site a gradient or an asymmetry that the structure's symmetry forbids.", "The remaining notes are on the crystal's structure and ground state.", "r²SCAN can give a metal moments that are too large, or that the real one lacks, and can choose the wrong order."], "caution": "The crystal's structure or ground state is in some doubt; see the notes after the results.", "values": {"sites": {"Ru1": {"isomer_shift_mm_per_s": 0.04, "quadrupole_coupling_mm_per_s": -0.11, "Vzz_1e21_V_per_m2": -1.46, "asymmetry": 0.6, "Vzz_axis": "along c", "contact_hyperfine_field_T": null}, "Ru2": {"isomer_shift_mm_per_s": 0.08, "quadrupole_coupling_mm_per_s": 0.09, "Vzz_1e21_V_per_m2": 1.16, "asymmetry": 0.07, "Vzz_axis": "along its bonds to Ti and V", "contact_hyperfine_field_T": null}}, "mean_isomer_shift_mm_per_s": 0.06}, "structure": {"cell": {"a": 4.242, "b": 6.013, "c": 12.783}, "sites": [["Ti", "2a", 0, 0, 0], ["V", "2d", 0.5, 0, 0.5], ["V", "4i", 0, 0, 0.332], ["V", "4j", 0.5, 0, 0.1711], ["Ru", "4h", 0, 0.2497, 0.5], ["Ru", "8l", 0, 0.2499, 0.1645]], "relaxed_in": "r²SCAN", "starting_structure": "a calculated one from the Alexandria database"}, "ground_state": {"method": "r²SCAN", "program": "dft", "energy_above_hull_meV_per_atom": 25, "magnetic_order": "ferromagnetic", "kind_of_order_is_decided_in_this_method": false}, "notes_on_the_results": {"notes": ["At Ru1 the calculation gives a contact hyperfine field of −5.8 T, counted as positive along the crystal's net spin moment.", "At Ru2 the calculation gives a contact hyperfine field of −3.9 T, counted as positive along the crystal's net spin moment.", "By Löwdin's projections, Ru1's d orbitals hold 7.37 electrons, and dxy + dx²−y² − (dxz + dyz)/2 − dz² is +0.01, with z along the axis of Vzz; Ru2's d orbitals hold 7.36 electrons, and dxy + dx²−y² − (dxz + dyz)/2 − dz² is −0.02, with z along the axis of Vzz. These counts move charge from anions to cations, so they compare only between sites with like neighbours, and to about 0.03 electron. A positive imbalance makes Vzz more positive, but uneven p orbitals, which aren't counted, often outweigh it.", "The remaining notes are on the crystal's structure and ground state.", "The magnetic order is undecided, since the lowest states are too close to rank with confidence."]}, "run_times": {"this_property": ["r²SCAN single point with electric field gradients, 2 runs (12 atoms, spin-polarised): 58 s (540 k-points) and 83 s (1,125 k-points) on 16 vCPUs (Intel Xeon).", "r²SCAN single point (12 atoms, 512 k-points, spin-polarised): 73 s on 16 vCPUs (Intel Xeon).", "Together these used 57 vCPU-minutes."]}}